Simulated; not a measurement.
{"formula": "Sr3TiVO7", "space_group": "I4mm", "property": "magnetic ground state among collinear orders", "method": {"name": "r²SCAN+U (U = 1.4 eV on Ti and 1 eV on V)", "program": "dft", "known_error": "On oxides and halides with a U in our tests, it told rightly whether a magnet has a net moment or is an antiferromagnet in 158 of 184, missed measured ordered moments by 0.3 μB on average, and gave an order to 10 of 11 that really have none. Its competing phases and elements may have used one too. Put on one zero, their energies agreed within 0.13 meV per atom in nine of ten, but about one magnetic run in fifty ended in another state."}, "notes": ["The moments are spins alone, and a site's is that within a sphere whose radius is about 0.4 of its atom's shortest bond.", "A label such as O1 counts that element's sites, in the structure's order.", "A U can give moments to a compound with one d electron that really has none, as it does the metal SrVO₃, and VO₂, whose ions really pair."], "caution": "Some of these results are doubtful; see the notes after them.", "structure": {"cell": {"a": 3.911, "c": 20.034}, "sites": [["Sr", "2a", 0, 0, 0], ["Sr", "2a", 0, 0, 0.1766], ["Sr", "2a", 0, 0, 0.365], ["Ti", "2a", 0, 0, 0.7778], ["V", "2a", 0, 0, 0.5828], ["O", "2a", 0, 0, 0.4893], ["O", "2a", 0, 0, 0.6779], ["O", "2a", 0, 0, 0.8747], ["O", "4b", 0, 0.5, 0.0844], ["O", "4b", 0, 0.5, 0.276]], "relaxed_in": "r²SCAN+U (U = 1.4 eV on Ti and 1 eV on V)", "starting_structure": "a calculated one, made by putting other elements into a structure from the Materials Project or the Crystallography Open Database and relaxing it with the learned potential PET-OMat"}, "values": {"magnetic_order": "antiferromagnetic", "kind_of_order_is_decided_in_this_method": false, "net_moment_μB_per_formula_unit": 0.0, "site_moments_μB": {"V": [0.76, -0.76], "O1": [0.03, -0.03]}, "list_of_orders": [{"order": "the ground state's order (spins opposed in all of the V–V pairs at 3.91 Å and half at 10.39 Å)", "energy_meV_per_magnetic_atom": -63}, {"order": "spins opposed in half of the V–V pairs at 3.91 Å and half at 10.39 Å", "energy_meV_per_magnetic_atom": -37}, {"order": "parallel spins", "energy_meV_per_magnetic_atom": 0}, {"order": "spins opposed in none of the V–V pairs at 3.91 Å and all at 10.39 Å", "energy_meV_per_magnetic_atom": 0.0}]}, "ground_state": {"method": "r²SCAN+U", "program": "dft", "energy_above_hull_meV_per_atom": 4}, "notes_on_the_results": {"notes": ["By their coarse meshes of k-points, the list's energies can be several meV off.", "The magnetic order is undecided, since a last start reached a state below the one that is given, and no other orders were tried there. Spins are opposed in all of the V–V pairs at 3.91 Å and in none at 5.53 Å. The spins form alternating (110) layers, 2.8 Å apart. The pairs that O bridges at over 140° are V–O–V at 3.91 Å (178°), all opposed.", "This is the lowest state, but for one that is told of below, found from seven collinear starts. The list's distances and energies, per V, are from rougher runs with fewer k-points, on the structure relaxed from parallel spins. With the two compared states relaxed and with the full k-points, this state lies 63 meV per V below parallel spins. The list leaves out the state without moments, which lies at +382.", "Relaxed from bonds that are long and short in turn from ion to ion, which the starting structure's symmetry forbids, the crystal reaches a state with parallel spins that lies 23 meV per V below the state that is given, with a gap of about 0.6 eV. That shifts atoms by up to 0.06 Å, and the gain includes any tilts or other moves that come with it. So it would distort, and the values are the undistorted crystal's.", "The electrons with a U may settle in several states, and this is the lowest that a search found in this cell."]}}